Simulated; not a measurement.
{"material": "RhSe2", "space_group": "Pnma (62)", "method": "Plane-wave PAW DFT in our DFT code, on a perfect, fully ordered crystal, which may really be disordered, or stable only at another pressure or temperature. The main method, r²SCAN, relaxed it at 0 K within its space group, and searched its primitive cell for a lower electronic or magnetic state. Its Fermi surface is in r²SCAN, PBEsol, LAK (the meta-GGA of Lebeda, Aschebrock and Kümmel), HSE06 and r²SCAN with spin–orbit coupling, all from that structure and any moments, with no further search. Spin–orbit coupling is left out unless it's named. The interpolated bands were cut into sheets at a row of energies, for a thermal mean at 295 K, and Chambers's formula was summed over the electrons' semiclassical orbits on them, without magnetic breakdown. Except in any section on phonons, the scattering isn't calculated. Every state is assumed to have either the same mean free path λ or the same relaxation time, whose size then cancels from the weak-field Hall coefficient.", "definitions": "The Hall tensor R is that of E = (R B) × J, and is negative for electrons. Its mean is a third of its trace. The Hall density is 1/|eR|, from that mean, and counts the carriers only for a single round pocket. ρλ is the resistivity times an equal path, and its mean is that of the mean conductivity. The Hall mobility is the size of the mean R over the mean resistivity, so in an anisotropic metal it mixes directions. It's left out where the anisotropy is extreme, or puts it above the mobility for every choice of axes. The ballistic conductance is per area of the named plane. x lies along a, y in the plane of a and b, and z at right angles to both.", "tests": "Our tests, as shares of a Hall tensor's largest component (or of 0.5e-10 m³/C, if that is more), for assumed scattering: in the main method, finer meshes and sheets moved about 4,000 metals' tensors at 0 K by a median 0.3%, about one in 100 by over 10%, and the worst by 56%. Our own sum over the triangles stands in for the orbits where the usual sheets failed, where ρλ differs over tenfold between directions, or where the tensors at 0 and 295 K lie very far apart. In PBEsol, VASP with BoltzTraP2 repeated 131 cells of up to 8 atoms within a median 2.5% for equal paths and 5% for equal times, though a tenth were over about 20% off, and the worst 73%. The finer settings moved the mean transverse magnetoresistance at 100 T nm by a median 0.3% of itself and up to 20%, where it's over 0.001%. HSE06's k-mesh is twice as coarse as the others', and neither it nor the phonons' meshes were tested.", "lab_check": "Our Hall coefficients missed their lab check, which was fixed beforehand for equal paths. In 15 nonmagnetic compounds at room temperature, two of them silicides and none an aluminide, the main method's differed from the measured ones by a median 59%, with one sign wrong, and 5 of 14 elements' signs were wrong too. For equal times the compounds' differed by 57%, with no sign wrong. With the phonons' own scattering they differed by 39%, with no sign wrong, in the 14 that gave a value. Most of the measurements are of films or were read off figures, and three doubtful ones were left out. Other studies of three of our worst misses, which we looked for only afterwards, differ from those used by up to tenfold and lie nearer to ours, so these figures may overstate our errors up to twofold.", "series": ["The Rh–Se system: Hall coefficients"], "doubts": ["Some of these results are doubtful; see the notes after them."], "with_the_phonons'_scattering": "Its phonons weren't calculated, so its stability is unchecked too.", "Hall_coefficient_at_295_K_for_assumed_scattering_1e-10_m3_C": {"r²SCAN": {"equal_mean_free_paths": {"field along a": -5.76, "field along b": -66.0, "field along c": -14.5, "mean": -28.8}, "equal_relaxation_times": {"field along a": -46.2, "field along b": -126.0, "field along c": -73.8, "mean": -81.9}}, "PBEsol": {"equal_mean_free_paths": {"field along a": 3.16, "field along b": -21.1, "field along c": -10.2, "mean": -9.38}, "equal_relaxation_times": {"field along a": -14.7, "field along b": -45.0, "field along c": -27.9, "mean": -29.2}}, "r²SCAN with spin–orbit coupling": {"equal_mean_free_paths": {"field along a": -8.31, "field along b": -56.8, "field along c": -24.2, "mean": -29.8}, "equal_relaxation_times": {"field along a": -47.0, "field along b": -113.0, "field along c": -78.4, "mean": -79.5}}}, "no_result": {"LAK": "It has a gap, or at least no Fermi surface that could be resolved at 0 K.", "HSE06": "It has a gap, or at least no Fermi surface that could be resolved at 0 K."}, "its_mean_for_equal_paths": {"sign": "All 3 methods with a value have it negative, though they share that assumption.", "range_across_methods_1e-10_m3_C": 20.4, "as_percent_of_their_mean_size": 90.0}, "from_that_mean": {"r²SCAN": {"sign": "as of electrons", "Hall_density_1e22_per_cm3": 0.217, "Hall_density_per_atom": 0.0427, "Hall_mobility_for_each_nm_of_path_cm2_V_s": 2.05}, "PBEsol": {"sign": "as of electrons", "Hall_density_1e22_per_cm3": 0.665, "Hall_density_per_atom": 0.131, "Hall_mobility_for_each_nm_of_path_cm2_V_s": 1.38}, "r²SCAN with spin–orbit coupling": {"sign": "as of electrons", "Hall_density_1e22_per_cm3": 0.209, "Hall_density_per_atom": 0.0412, "Hall_mobility_for_each_nm_of_path_cm2_V_s": 2.14}}, "by_band_in_r²SCAN_for_equal_paths": {"about": "The bands near the Fermi level, upwards in energy, but for those with next to no part. Two that a screw axis sticks together on a face of the zone count as one.", "bands": [{"percent_of_the_conductivity": 43.8, "part_of_the_mean_Hall_coefficient_1e-10_m3_C": 49.5}, {"percent_of_the_conductivity": 55.7, "part_of_the_mean_Hall_coefficient_1e-10_m3_C": -76.6}, {"percent_of_the_conductivity": 0.6, "part_of_the_mean_Hall_coefficient_1e-10_m3_C": -1.64}]}, "magnetoresistance": {"about": "The rise of the resistivity in a field, in % and to no finer than 0.001, for equal paths. It depends only on the field times the path. A mean is over fields and currents along x, y and z. These values have no lab check.", "transverse_mean": {"r²SCAN": {"100 T nm": 1.6, "1000 T nm": 87.0}, "PBEsol": {"100 T nm": 1.7, "1000 T nm": 62.0}, "r²SCAN with spin–orbit coupling": {"100 T nm": 3.0, "1000 T nm": 92.0}}, "longitudinal_mean": {"r²SCAN": {"100 T nm": 0.33, "1000 T nm": 10.0}, "PBEsol": {"100 T nm": 0.62, "1000 T nm": 11.0}, "r²SCAN with spin–orbit coupling": {"100 T nm": 0.3, "1000 T nm": 4.1}}, "in_r²SCAN_at_100_T_nm": {"field along x": {"current along x": 0.16, "current along y": 1.4, "current along z": 0.97}, "field along y": {"current along x": 2.0, "current along y": 0.44, "current along z": 1.7}, "field along z": {"current along x": 1.4, "current along y": 1.8, "current along z": 0.38}}}, "Fermi_surface": {"r²SCAN": {"rho_lambda_1e-16_ohm_m2": {"along a": 119.0, "along b": 177.0, "along c": 136.0, "mean": 140.0}, "mean_speed_1e5_m_s": 1.74, "ballistic_conductance_1e15_S_m2": {"(001)": 0.0543, "(100)": 0.0582, "(010)": 0.0475, "(110)": 0.0477, "(101)": 0.0548, "(011)": 0.0469, "(111)": 0.0477}}, "PBEsol": {"rho_lambda_1e-16_ohm_m2": {"along a": 69.1, "along b": 68.7, "along c": 65.7, "mean": 67.8}, "mean_speed_1e5_m_s": 2.23, "ballistic_conductance_1e15_S_m2": {"(001)": 0.112, "(100)": 0.107, "(010)": 0.111, "(110)": 0.111, "(101)": 0.112, "(011)": 0.109, "(111)": 0.109}}, "r²SCAN with spin–orbit coupling": {"rho_lambda_1e-16_ohm_m2": {"along a": 118.0, "along b": 175.0, "along c": 136.0, "mean": 139.0}, "mean_speed_1e5_m_s": 1.7, "ballistic_conductance_1e15_S_m2": {"(001)": 0.0543, "(100)": 0.0586, "(010)": 0.0473, "(110)": 0.0476, "(101)": 0.0549, "(011)": 0.0477, "(111)": 0.0484}}}, "at_0_K": {"Hall_coefficient_1e-10_m3_C": {"r²SCAN": {"equal_mean_free_paths": {"field along a": -4.42, "field along b": -47.3, "field along c": -5.61, "mean": -19.1}, "equal_relaxation_times": {"field along a": -58.1, "field along b": -157.0, "field along c": -86.1, "mean": -100.0}}, "PBEsol": {"equal_mean_free_paths": {"field along a": 1.3, "field along b": -14.7, "field along c": -0.553, "mean": -4.64}, "equal_relaxation_times": {"field along a": -17.7, "field along b": -42.1, "field along c": -25.7, "mean": -28.5}}, "LAK": "It has a gap, or at least no Fermi surface that could be resolved at 0 K.", "HSE06": "It has a gap, or at least no Fermi surface that could be resolved at 0 K.", "r²SCAN with spin–orbit coupling": {"equal_mean_free_paths": {"field along a": -10.9, "field along b": -37.3, "field along c": -12.7, "mean": -20.3}, "equal_relaxation_times": {"field along a": -62.1, "field along b": -132.0, "field along c": -88.6, "mean": -94.4}}}, "largest_change_of_a_component_with_finer_meshes_and_sheets_in_r²SCAN": {"equal_mean_free_paths": {"1e-10_m3_C": 0.069, "percent_of_the_largest_component": 0.1}, "equal_relaxation_times": {"1e-10_m3_C": 0.25, "percent_of_the_largest_component": 0.2}}}, "copper_calculated_likewise": {"Hall_coefficient_at_295_K_1e-10_m3_C": {"with_the_phonons'_scattering": {"r²SCAN": -0.399, "PBEsol": -0.389, "RPBE": -0.477}, "equal_mean_free_paths": {"r²SCAN": -0.357, "PBEsol": -0.358, "LAK": -0.35, "HSE06": -0.375}, "equal_relaxation_times": {"r²SCAN": -0.452, "PBEsol": -0.453, "LAK": -0.444, "HSE06": -0.472}}, "transverse_magnetoresistance_at_100_T_nm_percent": {"r²SCAN": 0.027, "PBEsol": 0.027, "LAK": 0.027, "HSE06": 0.028}}, "structure_in_r²SCAN": {"conventional_cell": {"lengths_A": [21.1043, 3.7302, 5.9953], "angles_deg": [90.0, 90.0, 90.0]}, "primitive_vectors_A": [[21.1043, 0.0, 0.0], [0.0, 3.7302, 0.0], [0.0, 0.0, 5.9953]], "fractional_sites": [["Rh", 0.0754, 0.25, 0.076], ["Rh", 0.4246, 0.75, 0.576], ["Rh", 0.9246, 0.75, 0.924], ["Rh", 0.5754, 0.25, 0.424], ["Rh", 0.3054, 0.25, 0.0578], ["Rh", 0.1946, 0.75, 0.5578], ["Rh", 0.6946, 0.75, 0.9422], ["Rh", 0.8054, 0.25, 0.4422], ["Se", 0.1214, 0.25, 0.4541], ["Se", 0.3786, 0.75, 0.9541], ["Se", 0.8786, 0.75, 0.5459], ["Se", 0.6214, 0.25, 0.0459], ["Se", 0.2633, 0.25, 0.6811], ["Se", 0.2367, 0.75, 0.1811], ["Se", 0.7367, 0.75, 0.3189], ["Se", 0.7633, 0.25, 0.8189], ["Se", 0.3597, 0.25, 0.4322], ["Se", 0.1403, 0.75, 0.9322], ["Se", 0.6403, 0.75, 0.5678], ["Se", 0.8597, 0.25, 0.0678], ["Se", 0.493, 0.25, 0.7236], ["Se", 0.007, 0.75, 0.2236], ["Se", 0.507, 0.75, 0.2764], ["Se", 0.993, 0.25, 0.7764]]}, "notes_on_the_results": {"doubts": ["It has a gap, or nearly one, in LAK and HSE06, so it may be no metal. A hybrid's coarse mesh can open a false gap.", "In r²SCAN its bands' parts of the mean Hall coefficient for equal paths nearly cancel, so unequal scattering could change even its sign."]}, "run_times": ["r²SCAN relaxation of the crystal, with a search for lower electronic states, in our DFT code (24 atoms): 391 s on 32 vCPUs (AMD EPYC).", "r²SCAN Fermi sheets at 295 K, with their orbits in a magnetic field, in our DFT code (24 atoms): 254 s on 16 vCPUs (Intel Xeon).", "r²SCAN Fermi sheets at 0 K, with their orbits in a magnetic field, in our DFT code, 2 runs (24 atoms): 55 to 216 s each on 16 vCPUs (AMD EPYC, Intel Xeon).", "PBEsol Fermi sheets at 295 K, with their orbits in a magnetic field, in our DFT code (24 atoms): 364 s on 16 vCPUs (Intel Xeon).", "PBEsol Fermi sheets at 0 K, with their orbits in a magnetic field, in our DFT code (24 atoms): 52 s on 16 vCPUs (Intel Xeon).", "LAK Fermi sheets at 295 K, with their orbits in a magnetic field, in our DFT code (24 atoms): 217 s on 16 vCPUs (AMD EPYC).", "LAK Fermi sheets at 0 K, with their orbits in a magnetic field, in our DFT code (24 atoms): 131 s on 16 vCPUs (Intel Xeon).", "HSE06 Fermi sheets at 295 K, with their orbits in a magnetic field, in our DFT code (24 atoms): 209 s on 16 vCPUs (AMD EPYC).", "HSE06 Fermi sheets at 0 K, with their orbits in a magnetic field, in our DFT code (24 atoms): 540 s on 16 vCPUs (AMD EPYC 9755).", "r²SCAN with spin–orbit coupling Fermi sheets at 295 K, with their orbits in a magnetic field, in our DFT code (24 atoms): 493 s on 16 vCPUs (Intel Xeon).", "r²SCAN with spin–orbit coupling Fermi sheets at 0 K, with their orbits in a magnetic field, in our DFT code (24 atoms): 288 s on 16 vCPUs (Intel Xeon)."]}